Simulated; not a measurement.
{"formula": "Ca3SnBi4", "space_group": "Pmn2_1", "property": "electric field gradients and quadrupole couplings", "method": {"name": "r²SCAN+rVV10", "program": "dft", "known_error": "In our tests on 74 crystals, 83 quadrupole couplings of various elements lay typically 10% from the measured ones, and within 25% four times in five, though small ones can be far off."}, "notes": ["The gradients are for atoms at rest. Vzz is the tensor's principal value of largest size. A coupling is the size of eQVzz/h, for the isotope's tabulated quadrupole moment Q (Stone, IAEA, INDC(NDS)-0833, 2021, and for Bi arXiv:2503.19488). A site's number counts its element's sites in the structure's order. The gradients are calculated with harder PAW data than usual, which can change the gradients at elements other than Bi by about a tenth.", "Spin–orbit coupling is left out, which can move the gradients at and beside Sn and Bi. In our tests it moved some heavy elements' by next to nothing, and Bi's in Bi₂Se₃ by over half."], "caution": "Some of these results are doubtful; see the notes after them.", "structure": {"cell": {"a": 10.98, "b": 6.673, "c": 6.609}, "sites": [["Ca", "2a", 0, 0.0253, 0], ["Ca", "4b", 0.2411, 0.6374, 0.2467], ["Sn", "2a", 0, 0.9671, 0.4829], ["Bi", "2a", 0, 0.4188, 0.4765], ["Bi", "2a", 0, 0.5147, 0.9863], ["Bi", "4b", 0.231, 0.8738, 0.7207]], "relaxed_in": "r²SCAN+rVV10", "starting_structure": "a calculated one from the Alexandria database"}, "values": {"sites": {"Ca1": {"Vzz_1e21_V_per_m2": 0.43, "asymmetry": 0.58, "isotope": "43Ca", "quadrupole_coupling_size_MHz": 0.424, "highest_NQR_line_MHz": 0.088}, "Ca2": {"Vzz_1e21_V_per_m2": 0.75, "asymmetry": 0.74, "isotope": "43Ca", "quadrupole_coupling_size_MHz": 0.745, "highest_NQR_line_MHz": 0.15}, "Sn": {"Vzz_1e21_V_per_m2": -11.3, "asymmetry": 0.46}, "Bi1": {"Vzz_1e21_V_per_m2": -82.2, "asymmetry": 0.6, "Vzz_axis": "along a", "isotope": "209Bi", "quadrupole_coupling_size_MHz": 839, "highest_NQR_line_MHz": 136}, "Bi2": {"Vzz_1e21_V_per_m2": 81.2, "asymmetry": 0.03, "Vzz_axis": "towards a neighbouring Bi", "isotope": "209Bi", "quadrupole_coupling_size_MHz": 829, "highest_NQR_line_MHz": 138}, "Bi3": {"Vzz_1e21_V_per_m2": 56.8, "asymmetry": 1.0, "isotope": "209Bi", "quadrupole_coupling_size_MHz": 579, "highest_NQR_line_MHz": 88.3}}}, "ground_state": {"method": "r²SCAN+rVV10", "program": "dft", "energy_above_hull_meV_per_atom": 56, "magnetic_order": "none"}, "notes_on_the_results": {"notes": ["By Löwdin's projections, Bi1's p orbital along the axis of Vzz holds 1.44 electrons, and the two across it 1.02 each on average; Bi2's p orbital along the axis of Vzz holds 0.98 electrons, and the two across it 1.38 each on average; Bi3's p orbital along the axis of Vzz holds 0.99 electrons, and the two across it 1.27 each on average. These counts move charge from anions to cations, so they compare only between sites with like neighbours, and to about 0.03 electron. In our tests such counts followed large changes of a gradient, but not always those of about 10%.", "At Ca1, Ca2 and Sn, a coarser mesh of k-points may change the gradient by up to a quarter, or by 0.04 × 10²¹ V/m² where it is small.", "Where the asymmetry is near 1, Vzz's sign and axis say little."]}, "run_times": {"this_property": ["r²SCAN+rVV10 single point with electric field gradients, 2 runs (16 atoms, 800 eV cutoff): 66 s (192 k-points) and 98 s (392 k-points) on 16 vCPUs (AMD EPYC).", "r²SCAN+rVV10 single point (16 atoms, 192 k-points): 85 s on 16 vCPUs (Intel Xeon).", "Together these used 66 vCPU-minutes."]}}